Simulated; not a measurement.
{"fragment": "CH2NH", "formula": "CH3N", "face": "θ-CuAl₂(001)", "about": "Part of a network of reactions for the thermal atomic layer deposition of CuAl2 on itself. The slab was cut from the crystal at rev-vdW-DF2's lattice (a = 6.044, c = 4.870 Å), and is 7.1 Å thick, with its lowest 55% of atoms held and Al outermost. In rev-vdW-DF2 it had the lowest surface energy of 29 endings of 9 low-index faces that aren't polar, each in its smallest cell, at chemical potentials midway between those of the film's equilibria with its two neighbouring solids. In rev-vdW-DF2's tests of this slab with Cl, CO and an adatom, a finer k-mesh than the energies' moved an energy of adsorption by up to 0.07 eV (5.8%), a wider cell (where the site was the same) by 0.02 eV (1.8%), and more held layers by 0.10 eV (8.0%), where the percentages are of those energies' mean size. The film is taken to be this form of the crystal, though it may grow in another, or be amorphous.", "method": "Plane-wave PAW DFT. rev-vdW-DF2 made the structures and vibrations, from starts that learned potentials proposed, and r²SCAN+rVV10, optB88-vdW and RPBE are single points on those structures. optB88-vdW is close kin to rev-vdW-DF2, so their agreement shows little, and RPBE has no dispersion, so it binds large fragments too weakly. A star marks what is adsorbed. Each fragment is alone in its cell on a clean face, where a film that grows is crowded and rough. Energies are electronic, with no zero-point energy unless they say so. The slab is Al64Cu24, with its lowest 48 atoms held, in a cell of 1.46 nm² by 22.5 Å, with a dipole correction. Its k-mesh is 3×3 for structures and 3×3 for energies, which are extrapolated from a Gaussian smearing of 0.2 eV. Each energy had a search for lower electronic states. rev-vdW-DF2's also tested for a magnet, and the other methods have spin only where it found one. Free molecules and solids were relaxed in rev-vdW-DF2 too, in cells and meshes of their own, and each method has one cutoff for them and the slab. Atoms count as bonded within 1.22 times the sum of their covalent radii plus 0.1 Å, and hollows of different stacking aren't told apart. Wavenumbers are with the slab held still, so by the reduced mass the stretch of a bond to one of its atoms is too low, by up to about half where that atom is much the lighter.", "search": "The learned potential PET-MAD relaxed 40 starts, which were made by docking it at random sites. It then tried 16 changes to the lowest. Another learned potential relaxed 96 more starts. DFT relaxed 2 of the proposed structures.", "known_errors": ["Against 9 binding energies of H, O and small molecules on Ru, Rh and Ir, derived from measurements, the mean absolute error was 0.33 eV (29% of the mean size) in rev-vdW-DF2, 0.49 (43%) in r²SCAN+rVV10, 0.33 (29%) in optB88-vdW and 0.29 (25%) in RPBE. In rev-vdW-DF2, all of them were too strong. RPBE's error is mostly that of NH₃ and two alkanes, which it binds too weakly or not at all. In rev-vdW-DF2, 7 differences between them of over 0.2 eV (0.61 on average) were 25% off, and 100% had the right sign. So rev-vdW-DF2 missed our pass mark (0.2 eV and 25%, with differences under 50% off and 85% right in sign). Trends between faces are barely tested. No measured case had a halogen, a precursor or a large ligand, or was on Mo or a compound.", "A random 75 early fragments were searched again, about three times as hard and from another seed. In rev-vdW-DF2 that found a state over 0.1 eV lower (3% of a mean formation energy) in 6 of them, by at most 0.8 eV. The larger ones among them had had about 50 to 65 starts on PET-MAD, where later ones have 112."], "adsorption_energy_eV": {"reaction": "CH2NH(g) → CH2NH*", "rev-vdW-DF2": -2.54, "r²SCAN+rVV10": -2.85, "optB88-vdW": -2.59, "RPBE": -1.89, "range": "0.96 eV, 39% of their mean size (0.31 eV without RPBE)", "signs": "agree"}, "formation_energy_eV": {"reaction": "CH4(g) + NH3(g) → CH2NH* + 2 H2(g)", "rev-vdW-DF2": -0.13, "r²SCAN+rVV10": -0.16, "optB88-vdW": -0.24, "RPBE": 0.56, "range": "0.80 eV, 294% of their mean size (0.11 eV without RPBE)", "signs": "differ, but only by RPBE's"}, "desorption": {"about": "Whole, by detailed balance with an ideal gas, assuming that every collision sticks with no barrier, on 15 sites a nm². It may react sooner. The adsorbate's atoms vibrate harmonically on a rigid slab, with imaginary modes and those under 50 cm⁻¹ raised to that, which understates the entropy of what is loosely bound.", "°C": [200, 300, 400], "rev-vdW-DF2_zero_point_change_on_adsorbing_eV": 0.07, "free_energy_of_adsorption_at_10_Pa_eV": {"rev-vdW-DF2": [-1.17, -0.9, -0.63], "r²SCAN+rVV10": [-1.48, -1.21, -0.93], "optB88-vdW": [-1.23, -0.95, -0.68], "RPBE": [-0.53, -0.25, 0.02]}, "log10_rate_constant_per_s": {"rev-vdW-DF2": [-8.3, -3.8, -0.6], "r²SCAN+rVV10": [-11.6, -6.5, -2.9], "optB88-vdW": [-8.9, -4.2, -1.0], "RPBE": [-1.5, 1.9, 4.2], "range": [10.1, 8.4, 7.1], "range_without_RPBE": [3.3, 2.7, 2.3]}}, "in_rev-vdW-DF2": {"bonded": "C to 1 Al; N to 2 Al", "bonds_to_the_slab_Å": {"C1–Al(s)": [2.03], "N4–Al(s)": [1.97, 1.97]}, "own_bonds_Å": {"C1–H2": 1.1, "C1–H3": 1.1, "C1–N4": 1.51, "N4–H5": 1.03}, "bader_charge_e": -1.61, "bader_charges_e": {"C1": -0.35, "H2": -0.01, "H3": -0.01, "N4": -1.59, "H5": 0.34}, "work_function_eV": {"clean": 4.06, "with_it": 3.85}, "largest_move_of_a_slab_atom_Å": 0.34, "wavenumbers_cm-1": "189 267 379 421 502 626 822 889 1045 1156 1224 1416 2912 2963 3288", "poses_and_their_eV_above_it_on_the_structures_mesh": [["C to 1 Al; N to 2 Al", 0.0], ["C to 1 Al; N to 2 Al", 0.22]], "structure_Å": "C1 0.00 0.00 1.89; H2 -0.72 0.54 2.53; H3 0.54 -0.72 2.53; N4 0.98 0.98 1.28; H5 1.50 1.50 2.00; Al(s) -0.91 -0.90 0.31; Al(s) 2.14 0.09 -0.03; Al(s) 0.09 2.14 -0.03"}, "run_times": ["a search for a fragment's poses with the learned potential PET-MAD (93 atoms): 245 s on 16 vCPUs (AMD EPYC).", "relaxations with a learned potential, and not DFT (93 atoms): 13 s on one shared H100.", "rev-vdW-DF2 relaxation of a slab, 3 runs (88 to 93 atoms): 45 to 128 s each on 16 vCPUs (AMD EPYC).", "rev-vdW-DF2 single point on a slab, with a search for lower electronic states, 3 runs (88 to 93 atoms): 23 to 329 s each on 16 vCPUs (AMD EPYC).", "r²SCAN+rVV10 single point on a slab, with a search for lower electronic states, 2 runs (88 to 93 atoms): 96 to 205 s each on 16 vCPUs (AMD EPYC).", "optB88-vdW single point on a slab, with a search for lower electronic states, 2 runs (88 to 93 atoms): 29 to 64 s each on 16 vCPUs (AMD EPYC).", "RPBE single point on a slab, with a search for lower electronic states, 2 runs (88 to 93 atoms): 28 to 43 s each on 16 vCPUs (AMD EPYC).", "rev-vdW-DF2 force constants of an adsorbate by finite differences in the DFT code (93 atoms): 1,110 s on 16 vCPUs (AMD EPYC)."]}